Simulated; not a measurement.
{"material": "P4/mbm Ta₃B₂(110) on Fddd TiSi₂(010)", "family": "joints between two conductors", "design": {"substrate": "TiSi2", "film": "Ta3B2", "fit": 1}, "method": "One abrupt interface between two stoichiometric slabs in vacuum, at 0 K, with the film strained to the substrate. Indices are on the axes of each space group's standard setting. Each crystal was relaxed beforehand in r²SCAN+rVV10 in VASP. The learned potential PET-MAD ranked its faces and endings, and with D3 chose the arrangement, and but for magnetic metals and some other magnets set the film's thinning and inner displacements and each slab's far face, which DFT holds as they are. r²SCAN+rVV10 in our DFT code (PAW, 480 eV, dipole correction) relaxed up to 6 Å on each side of the interface, and the same atoms of each slab alone, for up to three pairs of endings. The values are those of the pair with the highest work of separation less the cost of its two cuts, which is the potential's less what the bare slabs gain in DFT.", "check_against_measurements": {"summary": "The works were compared with published values for 30 pairs. The 6 pairs of solid elements, whose values rest on estimated surface energies, were 0.27 J/m² off (root mean square), but the 24 of a metal on a carbide, nitride or boride, mostly measured as liquid drops and then raised by 28% (the median by which the solid metals' calculated surface energies exceed their liquids' measured surface tensions), were 1.3 J/m² too high on average, and their differences hardly beat predicting none (1.15 against 1.26 J/m²). The work functions of 41 faces, nearly all of elements, were 0.31 eV off, and 0.11 eV too low on average. Works between other compounds, and the distance, are unchecked. About a fifth of the library was added after this comparison: most of its magnets, ordered alloys and semimetals, every crystal of over 24 atoms, and those with Pr, Nd or a noble gas.", "properties": {"work of separation": {"bar": "missed, with an error in a change of 1.18 J/m², against a bar of 0.45 and 1.44 for predicting no change", "least_change_taken_as_resolved": "1.45 J/m²"}, "contact potential": {"bar": "missed, with an error in a change of 0.41 eV, against a bar of 0.30 and 0.82 for predicting no change", "least_change_taken_as_resolved": "0.45 eV"}}}, "warnings": ["Nothing tests how far the two crystals would react in time, or whether this interface could be grown. Other faces, endings or oxygen contents can give very different values."], "caution": "Some of these results are doubtful; see the notes after them.", "substrate": {"formula": "TiSi2", "space_group": "Fddd", "lattice_lengths_A": [4.777, 8.226, 8.508], "face": "(010)", "cells_in_the_ending": 1, "outer_planes_before_relaxing": "Si, Ti at 0.7 Å, Si at 1.4 Å, Si at 2.1 Å", "on_the_relaxed_bare_face": "each element's outermost atom lies at a depth of 0.0 Å for Si and 0.6 Å for Ti", "bare_work_function_eV": 4.37}, "film": {"formula": "Ta3B2", "space_group": "P4/mbm", "lattice_lengths_A": [6.169, 6.169, 3.28], "face": "(110)", "cells_in_the_ending": 1, "outer_planes_before_relaxing": "Ta, Ta at 0.6 Å, B at 1.2 Å, Ta₂B₂ at 2.2 Å (the cut goes through a plane of Ta₂, and leaves it partly filled, with Ta)", "on_the_relaxed_bare_face": "each element's outermost atom lies at a depth of 0.0 Å for Ta and 1.4 Å for B", "note": "The lattice lengths are the unstrained crystal's, and the bare levels the strained film's.", "bare_work_function_eV": 3.88}, "fit": "3 cells of Ta₃B₂(110) on 4 of TiSi₂(010), with [1-10] along [001], in 81.3 Å² and 162 atoms; the film is strained by −2.5% and −2.9% in the plane and +1.4% along its normal", "values": {"work_of_separation_J_per_m2": 4.0, "shortest_distance_across_A": 2.0, "contact_potential_eV": -0.49}, "standard_errors": {"work_of_separation_J_per_m2": 0.13, "contact_potential_eV": 0.54, "shortest_distance_across_A": 0.23}, "definitions": {"work_of_separation_J_per_m2": "The energy to part the interface into two relaxed slabs, with the film still strained.", "shortest_distance_across_A": "The shortest distance between an atom of the substrate and one of the film.", "contact_potential_eV": "The film's work function less the substrate's, on the bare faces that join.", "standard_errors": "Rough allowances for tied endings, a field in a slab, charge in r²SCAN's bands or a semimetal's gap on the k-mesh. They aren't statistical, and leave out the method's own error."}, "search": ["the learned potential PET-MAD, with D3's dispersion, relaxed 30 placings of 3 pairs of endings, and has a work of separation of 4.40 J/m² for this one", "TiSi₂ ends, before relaxing and in one cell of its face, in Si, Ti at 0.7 Å, Si at 1.4 Å, Si at 2.1 Å", "Ta₃B₂ ends, before relaxing and in one cell of its face, in Ta, Ta at 0.6 Å, B at 1.2 Å, Ta₂B₂ at 2.2 Å (the cut goes through a plane of Ta₂, and leaves it partly filled, with Ta)"], "other_endings": ["in the same DFT with Ta₃B₂ ending in Ta, Ta₂ at 0.6 Å, Ta at 1.3 Å, B at 1.9 Å, which ranks 0.10 J/m² behind: contact potential +0.59 eV and work of separation 3.74 J/m², with a bare work function of 4.96 eV for Ta₃B₂ and Ta–Si nearest across (its joined cell's furthest atom, of Si, moved 1.72 Å; less sure, for a rearranged joined cell and a rearranged bare slab)", "in the same DFT with Ta₃B₂ ending in B, Ta₂B₂ at 0.9 Å, B at 1.9 Å, Ta at 2.5 Å, which ranks 0.15 J/m² behind: contact potential +0.70 eV and work of separation 3.69 J/m², with a bare work function of 5.07 eV for Ta₃B₂ and B–Si nearest across (its joined cell's furthest atom, of Ti, moved 1.90 Å; less sure, for a rearranged joined cell and a rearranged bare slab)", "another pair of endings ties with the first, in this ranking or in the potential's alone, so its values could have come first"], "bonding": "shortest distance across 2.00 Å (B–Si, the film's atom first); contacts within 1.17 times their covalent radii and 0.7 Å of both atoms' shortest: B–Si 4.9 per nm² at 2.00–2.18 Å, B–Ti 3.7 per nm² at 2.48–2.80 Å, Ta–Si 24.6 per nm² at 2.51–2.96 Å, Ta–Ti 11.1 per nm² at 2.53–3.21 Å", "structure": {"cell_A": [[0.0, 8.508, 0.0], [-9.554, 0.0, 0.0], [0.0, 0.0, 38.4]], "symbols": "Si Ti Si Si Ti Si Si Ti Si Si Ti Si Si Ti Si Si Ti Si Si Ti Si Si Ti Si Si Ti Si Si Ti Si Si Ti Si Si Ti Si Si Ti Si Si Ti Si Si Ti Si Si Ti Si Si Ti Si Si Ti Si Si Ti Si Si Ti Si Si Ti Si Si Ti Si Si Ti Si Si Ti Si Ta Ta B Ta Ta B B B Ta Ta Ta Ta B Ta Ta B B B Ta Ta Ta Ta B Ta Ta B B B Ta Ta Ta Ta B Ta Ta B B B Ta Ta Ta Ta B Ta Ta B B B Ta Ta Ta Ta B Ta Ta B B B Ta Ta Ta Ta B Ta Ta B B B Ta Ta Ta Ta B Ta Ta B B B Ta Ta Ta Ta B Ta Ta B B B Ta Ta", "substrate_atoms": 72, "positions_from_the_learned_potential_A": [[-3.59, 6.37, 6.56], [-7.16, 4.25, 7.1], [-5.97, 6.38, 7.84], [-4.78, 4.25, 8.24], [-3.59, 6.38, 9.17], [-7.17, 4.26, 9.85], [-5.98, 6.38, 10.41], [-4.78, 4.26, 11.14], [-3.58, 6.38, 11.87], [-7.17, 4.25, 12.49], [-5.96, 6.37, 13.27], [-4.75, 4.26, 14.01], [-3.58, 6.39, 14.51], [-7.13, 4.32, 15.24], [-1.32, 6.44, 16.46], [-4.68, 4.6, 17.1], [-3.61, 6.84, 17.98], [-8.16, 3.5, 17.54], [-1.2, 2.12, 6.56], [-4.77, 8.51, 7.1], [-3.58, 2.13, 7.84], [-2.39, 0.0, 8.24], [-1.2, 2.13, 9.17], [-4.78, 0.0, 9.85], [-3.59, 2.13, 10.41], [-2.39, 0.0, 11.14], [-1.19, 2.13, 11.87], [-4.78, 0.0, 12.49], [-3.58, 2.14, 13.19], [-2.4, 0.0, 13.96], [-1.22, 2.11, 14.38], [-4.73, 0.07, 15.28], [-8.21, 2.0, 15.75], [-2.41, 0.05, 16.41], [-0.94, 2.34, 16.92], [-6.44, 7.34, 18.7], [-8.37, 6.37, 6.56], [-2.38, 4.25, 7.1], [-1.19, 6.38, 7.84], [-9.55, 4.25, 8.24], [-8.36, 6.38, 9.17], [-2.39, 4.26, 9.85], [-1.2, 6.38, 10.41], [-9.55, 4.26, 11.14], [-8.36, 6.38, 11.87], [-2.39, 4.25, 12.49], [-1.2, 6.38, 13.27], [-9.55, 4.23, 13.77], [-8.36, 6.42, 14.55], [-2.43, 4.23, 15.31], [-5.86, 6.43, 16.13], [-0.06, 4.53, 16.1], [-8.26, 6.2, 17.51], [-1.79, 5.28, 18.89], [-5.98, 2.12, 6.56], [-9.55, 8.51, 7.1], [-8.36, 2.13, 7.84], [-7.16, 0.0, 8.24], [-5.97, 2.13, 9.17], [-0.0, 0.0, 9.85], [-8.36, 2.13, 10.41], [-7.17, 0.0, 11.14], [-5.97, 2.13, 11.87], [-9.55, 0.0, 12.49], [-8.36, 2.11, 13.15], [-7.17, 8.49, 13.95], [-5.97, 2.12, 14.31], [-9.55, 8.48, 15.35], [-3.44, 2.19, 16.76], [-6.92, 0.01, 16.53], [-5.93, 2.48, 16.82], [-0.37, 7.53, 18.67], [-5.03, 0.95, 31.84], [-6.62, 3.12, 31.14], [-5.02, 7.48, 30.48], [-6.62, 0.43, 29.67], [-6.62, 5.94, 29.8], [-5.03, 2.23, 29.72], [-5.03, 4.08, 29.67], [-5.02, 7.38, 28.69], [-6.62, 3.14, 28.13], [-5.02, 5.27, 27.54], [-5.03, 1.02, 27.48], [-6.62, 7.39, 26.85], [-5.02, 3.14, 26.26], [-6.62, 4.66, 25.29], [-6.62, 1.63, 25.29], [-5.02, 6.47, 25.29], [-5.02, 8.33, 25.29], [-5.02, 3.15, 24.35], [-6.62, 7.4, 23.72], [-5.02, 1.02, 23.09], [-5.03, 5.27, 23.09], [-6.61, 3.14, 22.48], [-5.04, 7.39, 21.87], [-6.62, 0.45, 20.89], [-6.63, 5.87, 20.83], [-5.01, 2.24, 20.85], [-5.01, 4.07, 20.97], [-4.98, 7.41, 20.04], [-6.58, 3.26, 19.47], [-4.97, 0.91, 18.6], [-8.21, 0.95, 31.84], [-0.25, 3.12, 31.14], [-8.21, 7.48, 30.48], [-0.25, 0.43, 29.67], [-0.25, 5.94, 29.8], [-8.21, 2.23, 29.72], [-8.21, 4.08, 29.67], [-8.21, 7.38, 28.69], [-0.25, 3.14, 28.13], [-8.21, 5.27, 27.54], [-8.21, 1.02, 27.48], [-0.25, 7.39, 26.85], [-8.21, 3.14, 26.26], [-0.25, 4.66, 25.29], [-0.25, 1.63, 25.29], [-8.21, 6.47, 25.29], [-8.21, 8.33, 25.29], [-8.21, 3.15, 24.35], [-0.24, 7.4, 23.72], [-8.21, 1.02, 23.09], [-8.2, 5.28, 23.08], [-0.25, 3.15, 22.48], [-8.19, 7.41, 21.84], [-0.24, 0.45, 20.92], [-0.2, 5.9, 20.85], [-8.2, 2.23, 20.86], [-8.2, 4.06, 20.99], [-8.21, 7.45, 19.94], [-0.24, 3.28, 19.47], [-8.23, 0.97, 18.48], [-1.84, 0.95, 31.84], [-3.44, 3.12, 31.14], [-1.84, 7.48, 30.48], [-3.43, 0.43, 29.67], [-3.43, 5.94, 29.8], [-1.84, 2.23, 29.72], [-1.84, 4.08, 29.67], [-1.84, 7.38, 28.69], [-3.43, 3.14, 28.13], [-1.84, 5.27, 27.54], [-1.84, 1.02, 27.48], [-3.43, 7.39, 26.85], [-1.84, 3.14, 26.26], [-3.43, 4.66, 25.29], [-3.43, 1.63, 25.29], [-1.84, 6.47, 25.29], [-1.84, 8.33, 25.29], [-1.84, 3.15, 24.35], [-3.43, 7.39, 23.72], [-1.84, 1.02, 23.09], [-1.84, 5.28, 23.08], [-3.44, 3.15, 22.47], [-1.84, 7.38, 21.86], [-3.44, 0.41, 20.9], [-3.45, 5.89, 20.88], [-1.86, 2.27, 20.85], [-1.87, 4.11, 20.96], [-1.88, 7.38, 20.02], [-3.48, 3.29, 19.32], [-1.96, 0.98, 18.75]], "relaxed_positions_A": [[-3.59, 6.37, 6.56], [-7.16, 4.25, 7.1], [-5.97, 6.38, 7.84], [-4.78, 4.25, 8.24], [-3.59, 6.38, 9.17], [-7.17, 4.26, 9.85], [-5.98, 6.38, 10.41], [-4.78, 4.26, 11.14], [-3.58, 6.38, 11.87], [-7.17, 4.25, 12.49], [-5.97, 6.38, 13.29], [-4.77, 4.27, 13.99], [-3.59, 6.4, 14.52], [-7.15, 4.32, 15.26], [-1.38, 6.38, 16.53], [-4.7, 4.58, 17.17], [-3.57, 6.78, 18.16], [-8.14, 3.51, 17.62], [-1.2, 2.12, 6.56], [-4.77, 8.51, 7.1], [-3.58, 2.13, 7.84], [-2.39, 0.0, 8.24], [-1.2, 2.13, 9.17], [-4.78, 0.0, 9.85], [-3.59, 2.13, 10.41], [-2.39, 0.0, 11.14], [-1.19, 2.13, 11.87], [-4.78, 0.0, 12.49], [-3.58, 2.15, 13.25], [-2.4, 0.02, 14.02], [-1.19, 2.11, 14.46], [-4.75, 0.1, 15.32], [-8.24, 2.01, 15.81], [-2.51, 0.01, 16.5], [-0.98, 2.41, 17.04], [-6.4, 7.23, 18.77], [-8.37, 6.37, 6.56], [-2.38, 4.25, 7.1], [-1.19, 6.38, 7.84], [-9.55, 4.25, 8.24], [-8.36, 6.38, 9.17], [-2.39, 4.26, 9.85], [-1.2, 6.38, 10.41], [-9.55, 4.26, 11.14], [-8.36, 6.38, 11.87], [-2.39, 4.25, 12.49], [-1.21, 6.39, 13.31], [-9.55, 4.22, 13.78], [-8.35, 6.45, 14.6], [-2.42, 4.22, 15.3], [-5.87, 6.4, 16.12], [-0.06, 4.53, 16.11], [-8.25, 6.2, 17.49], [-1.76, 5.14, 18.97], [-5.98, 2.12, 6.56], [-9.55, 8.51, 7.1], [-8.36, 2.13, 7.84], [-7.16, 0.0, 8.24], [-5.97, 2.13, 9.17], [-0.0, 0.0, 9.85], [-8.36, 2.13, 10.41], [-7.17, 0.0, 11.14], [-5.97, 2.13, 11.87], [-9.55, 0.0, 12.49], [-8.36, 2.12, 13.19], [-7.16, 8.53, 13.98], [-5.97, 2.16, 14.37], [-9.6, 8.47, 15.49], [-3.46, 2.21, 16.79], [-6.91, -0.02, 16.63], [-5.94, 2.45, 16.9], [-0.34, 7.44, 18.75], [-5.0, 0.88, 31.99], [-6.6, 3.05, 31.3], [-5.0, 7.41, 30.63], [-6.59, 0.36, 29.83], [-6.59, 5.87, 29.96], [-5.0, 2.16, 29.88], [-5.0, 4.01, 29.83], [-5.0, 7.31, 28.85], [-6.59, 3.08, 28.29], [-5.0, 5.21, 27.7], [-5.0, 0.95, 27.64], [-6.59, 7.32, 27.01], [-5.0, 3.08, 26.42], [-6.59, 4.59, 25.45], [-6.59, 1.56, 25.45], [-5.0, 6.4, 25.45], [-5.0, 8.26, 25.45], [-5.0, 3.08, 24.49], [-6.59, 7.33, 23.87], [-5.0, 0.95, 23.23], [-5.0, 5.21, 23.22], [-6.59, 3.07, 22.62], [-5.02, 7.33, 21.98], [-6.6, 0.38, 20.99], [-6.61, 5.81, 20.97], [-4.99, 2.17, 20.97], [-5.0, 4.0, 21.06], [-4.95, 7.35, 20.14], [-6.58, 3.16, 19.58], [-4.95, 0.83, 18.67], [-8.19, 0.88, 31.99], [-0.23, 3.05, 31.3], [-8.19, 7.41, 30.63], [-0.22, 0.36, 29.83], [-0.22, 5.87, 29.96], [-8.19, 2.16, 29.88], [-8.19, 4.01, 29.83], [-8.19, 7.31, 28.85], [-0.23, 3.08, 28.29], [-8.19, 5.21, 27.7], [-8.19, 0.95, 27.64], [-0.22, 7.32, 27.01], [-8.19, 3.08, 26.42], [-0.22, 4.59, 25.45], [-0.22, 1.56, 25.45], [-8.19, 6.4, 25.45], [-8.19, 8.26, 25.45], [-8.19, 3.08, 24.49], [-0.22, 7.33, 23.87], [-8.18, 0.95, 23.23], [-8.18, 5.21, 23.22], [-0.23, 3.08, 22.61], [-8.17, 7.34, 21.97], [-0.22, 0.38, 21.04], [-0.19, 5.84, 20.99], [-8.18, 2.17, 21.01], [-8.17, 3.99, 21.1], [-8.18, 7.37, 20.03], [-0.21, 3.19, 19.61], [-8.22, 0.94, 18.58], [-1.82, 0.88, 31.99], [-3.41, 3.05, 31.3], [-1.82, 7.41, 30.63], [-3.41, 0.36, 29.83], [-3.41, 5.87, 29.96], [-1.82, 2.16, 29.88], [-1.82, 4.01, 29.83], [-1.82, 7.31, 28.85], [-3.41, 3.08, 28.29], [-1.82, 5.21, 27.7], [-1.82, 0.95, 27.64], [-3.41, 7.32, 27.01], [-1.82, 3.08, 26.42], [-3.41, 4.59, 25.45], [-3.41, 1.56, 25.45], [-1.82, 6.4, 25.45], [-1.82, 8.26, 25.45], [-1.82, 3.08, 24.49], [-3.41, 7.33, 23.88], [-1.82, 0.95, 23.23], [-1.82, 5.21, 23.22], [-3.41, 3.07, 22.6], [-1.81, 7.31, 21.98], [-3.42, 0.34, 21.02], [-3.42, 5.82, 21.01], [-1.84, 2.19, 20.97], [-1.84, 4.01, 21.07], [-1.85, 7.32, 20.11], [-3.45, 3.18, 19.44], [-1.9, 0.89, 18.84]], "largest_force_eV_per_A": 0.052}, "notes_on_the_results": {"warnings": ["The joined cell has rearranged, moving an atom of Si in TiSi₂ by 2.2 Å, and another search could end elsewhere.", "Alone, the slab of TiSi₂ has rearranged, moving an atom of Si by 1.3 Å. Its bare levels are that slab's, and the work is measured against it."]}, "run_times": ["structure search with the learned potential PET-MAD and D3 (162 atoms): 399 s on 16 vCPUs (AMD EPYC).", "r²SCAN+rVV10 relaxation of a slab in our DFT code, 8 runs (72 to 162 atoms): 67 to 931 s each on 16 vCPUs (AMD EPYC, Intel Xeon).", "r²SCAN+rVV10 single point of a slab in our DFT code, 7 runs (72 to 162 atoms): 64 to 406 s each on 16 vCPUs (AMD EPYC)."]}